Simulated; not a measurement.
{"material": "amorphous Si₀.₈Tm₀.₂O₁.₉ on Si", "family": "amorphous insulators on silicon, germanium and other cubic channels", "design": {"channel": "Si", "host": "Si", "guest": "Tm", "share": 0.2, "nitrogen": 0}, "what": "one periodic stack of amorphous Si₀.₈Tm₀.₂O₁.₉ and Si(001), with two interfaces", "formula": "Tm8O92Si120", "method": "A stack is periodic, with two abrupt interfaces on Si(001), and has no native oxide, interlayer, hydrogen or fixed charge. The insulator has just enough extra anions to take the electrons of the faces' cut bonds. The insulator was melted and quenched between the faces by the learned potential PET-MAD, with every mass set to 25 u, under restraints that keep the channel whole, its back bonds free of anions, the anions apart and the film unpolarised. Then r²SCAN relaxed it for up to about eight steps at one k-point, with the channel's inner planes held, and lined up the two sides by the potentials at their atoms. The insulator's edges are medians over 6 cells of the glass alone, which PET-MAD quenched and r²SCAN relaxed. They are from PBE0 with 1/ε∞ of exact exchange, in one snapshot of PET-MAD's zero-point and 300 K vibrations. The channel's edges are HSE06's at r²SCAN's lattice, with the valence edge raised as spin–orbit coupling raises r²SCAN's. The code is our DFT code, but for the channel's lattice and spin–orbit shift and the glass's ε∞, which are VASP's.", "check_against_measurements": {"summary": "This method failed its check, against internal photoemission from one group on 12 channels and photoemission from seven groups on silicon. Between channels, a change in the insulator's conduction edge over the channel's valence edge was 0.68 eV off (root mean square), where 0.5 was allowed and predicting no change gives 0.70. A change of insulator was 0.69 eV off for electrons, against 0.64, and 0.87 for holes, against 0.92. Without silica, both were about twice as far off as predicting no change. Against internal photoemission, the conduction edges of insulators other than silica lay 0.5 eV too low on silicon, on average, and 0.5 eV too high on germanium. Barriers for holes were 0.7 eV too high on average, and Al₂O₃'s and HfO₂'s on silicon 0.9 to 2.3 eV too high. Nine of the alloy channels weren't compared, SiGe among them. The channel's gap, which the barrier for electrons subtracts, is unchecked, as are the density, the permittivity and the bonds.", "properties": {}}, "known_limit": "Where our DFT code holds a lanthanide's 4f shell in the core, it uses pslibrary's PAW files with an added f projector. That projector was set by agreement with VASP, so a repeat in VASP isn't wholly independent.", "caveats": ["The potential feels no long-range field, and it sets where the ions near the interface end up, and so the interface's dipole. Melting eight pairs again in r²SCAN moved their mean barriers by up to 0.7 eV, and the standard errors leave that out.", "A stack has a gap if r²SCAN gives it over 0.3 eV at its one k-point. The others are averaged in, and the mean is unsound if they are the majority.", "The learned potential treated Tm as Lu. DFT has Tm with its 4f shell in the core, so the edges leave out any 4f levels.", "By our own rule, a cell is partly crystallised if its cations' strongest Bragg peak is over half a perfect crystal's. Glassy ones have 0.15 to 0.4 of it, and some lie between.", "The hybrid's gaps of these glasses can miss those of real films by about 2 eV either way. Silica's is 9.9 eV against a measured 8.9 (Afanas'ev and Stesmans, 2000)."], "against_photoemission": "This very pair wasn't compared. In the check's SiO₂ on Si, the insulator's conduction edge over the channel's valence edge is 0.11 eV below the median of 3 series of measurements (whose values span 0.2 eV), and the barrier for holes is 1.13 eV above the median of 5 series of measurements (whose values span 0.5 eV). This design may miss by another amount.", "this_stack": {"electron_barrier_ev": 3.571, "hole_barrier_ev": 3.71, "r2scan_gap_at_one_k_point_ev": 0.025}, "mean_of_all_stacks": {"electron_barrier_ev": 2.636, "hole_barrier_ev": 4.652, "percent_with_a_gap": 80.0}, "partly_crystallised": false, "strongest_bragg_peak_of_the_cations": 0.192, "mean_atom_of_the_channel_faces": {"bonds_to_insulator_anions": 1.938, "bonds_to_insulator_cations": 0.062, "bonds_along_the_face": 0.0, "share_with_under_four_bonds": 0.0}, "largest_force_left_ev_angstrom": 0.095, "quench_ps": 13.8, "structure_from_learned_potential": {"lattice_angstrom": [[10.88, 0.0, 0.0], [0.0, 10.88, 0.0], [0.0, 0.0, 30.936]], "sites_fractional": [["Si", 0.0154, 0.0343, 0.4437], ["Si", 0.2299, 0.2374, 0.4372], ["Si", 0.9839, 0.4712, 0.4401], ["Si", 0.2611, 0.7645, 0.4338], ["Si", 0.4678, 0.9653, 0.4394], ["Si", 0.7751, 0.265, 0.4435], ["Si", 0.5164, 0.5292, 0.4403], ["Si", 0.73, 0.7293, 0.4382], ["Si", 0.124, 0.3748, 0.3931], ["Si", 0.3687, 0.1177, 0.3968], ["Si", 0.1163, 0.8828, 0.398], ["Si", 0.3741, 0.6235, 0.3932], ["Si", 0.6235, 0.3733, 0.4015], ["Si", 0.8727, 0.1256, 0.3954], ["Si", 0.6231, 0.8741, 0.3964], ["Si", 0.8736, 0.6171, 0.3977], ["Si", 0.9974, 0.2491, 0.3507], ["Si", 0.2453, 0.9979, 0.3514], ["Si", 0.9969, 0.7488, 0.354], ["Si", 0.2493, 0.4993, 0.3507], ["Si", 0.4993, 0.2474, 0.355], ["Si", 0.7475, 0.9992, 0.3525], ["Si", 0.5005, 0.7503, 0.3508], ["Si", 0.7467, 0.4951, 0.3531], ["Si", 0.125, 0.125, 0.3077], ["Si", 0.375, 0.375, 0.3077], ["Si", 0.125, 0.625, 0.3077], ["Si", 0.375, 0.875, 0.3077], ["Si", 0.625, 0.125, 0.3077], ["Si", 0.875, 0.375, 0.3077], ["Si", 0.625, 0.625, 0.3077], ["Si", 0.875, 0.875, 0.3077], ["Si", 0.0, 0.0, 0.2638], ["Si", 0.25, 0.25, 0.2638], ["Si", 0.0, 0.5, 0.2638], ["Si", 0.25, 0.75, 0.2638], ["Si", 0.5, 0.0, 0.2638], ["Si", 0.75, 0.25, 0.2638], ["Si", 0.5, 0.5, 0.2638], ["Si", 0.75, 0.75, 0.2638], ["Si", 0.125, 0.375, 0.2198], ["Si", 0.375, 0.125, 0.2198], ["Si", 0.125, 0.875, 0.2198], ["Si", 0.375, 0.625, 0.2198], ["Si", 0.625, 0.375, 0.2198], ["Si", 0.875, 0.125, 0.2198], ["Si", 0.625, 0.875, 0.2198], ["Si", 0.875, 0.625, 0.2198], ["Si", 0.0, 0.25, 0.1758], ["Si", 0.25, 0.0, 0.1758], ["Si", 0.0, 0.75, 0.1758], ["Si", 0.25, 0.5, 0.1758], ["Si", 0.5, 0.25, 0.1758], ["Si", 0.75, 0.0, 0.1758], ["Si", 0.5, 0.75, 0.1758], ["Si", 0.75, 0.5, 0.1758], ["Si", 0.125, 0.125, 0.1319], ["Si", 0.375, 0.375, 0.1319], ["Si", 0.125, 0.625, 0.1319], ["Si", 0.375, 0.875, 0.1319], ["Si", 0.625, 0.125, 0.1319], ["Si", 0.875, 0.375, 0.1319], ["Si", 0.625, 0.625, 0.1319], ["Si", 0.875, 0.875, 0.1319], ["Si", 0.0004, 0.0, 0.0857], ["Si", 0.2543, 0.2452, 0.089], ["Si", 0.9998, 0.5009, 0.088], ["Si", 0.2524, 0.7479, 0.0882], ["Si", 0.5073, 0.9929, 0.0899], ["Si", 0.7555, 0.2494, 0.0867], ["Si", 0.5023, 0.4997, 0.0868], ["Si", 0.7487, 0.7528, 0.087], ["Si", 0.1311, 0.3714, 0.0469], ["Si", 0.3826, 0.1166, 0.0489], ["Si", 0.1314, 0.8741, 0.0441], ["Si", 0.3787, 0.6263, 0.0428], ["Si", 0.6377, 0.3847, 0.0434], ["Si", 0.8784, 0.1249, 0.0392], ["Si", 0.6287, 0.8789, 0.0413], ["Si", 0.8747, 0.6306, 0.0442], ["Si", 0.99, 0.2787, 0.0003], ["Si", 0.2803, 0.9788, 0.0018], ["Si", 0.0201, 0.733, 0.0007], ["Si", 0.2265, 0.5185, 0.0032], ["Si", 0.5191, 0.2366, 0.0089], ["Si", 0.7216, 0.0316, 0.995], ["Si", 0.4858, 0.7693, 0.9984], ["Si", 0.7823, 0.4906, 0.9946], ["O", 0.8845, 0.809, 0.5588], ["O", 0.3213, 0.5106, 0.8518], ["O", 0.4837, 0.1537, 0.5494], ["Si", 0.8787, 0.2367, 0.6284], ["O", 0.1747, 0.3183, 0.7151], ["O", 0.0474, 0.7551, 0.7934], ["O", 0.5519, 0.1079, 0.6954], ["O", 0.6886, 0.834, 0.7026], ["Si", 0.7872, 0.1782, 0.8631], ["O", 0.8817, 0.9236, 0.7559], ["O", 0.3984, 0.7136, 0.8937], ["O", 0.675, 0.6948, 0.5518], ["Si", 0.5231, 0.9395, 0.7897], ["O", 0.9755, 0.914, 0.9148], ["Tm", 0.6223, 0.6604, 0.6831], ["O", 0.1085, 0.1551, 0.4546], ["O", 0.0074, 0.5797, 0.6716], ["O", 0.1136, 0.6123, 0.9976], ["O", 0.4273, 0.4083, 0.5647], ["O", 0.7685, 0.5385, 0.9472], ["O", 0.2061, 0.931, 0.776], ["O", 0.3276, 0.285, 0.9055], ["O", 0.0392, 0.5229, 0.4859], ["O", 0.6357, 0.4841, 0.7119], ["O", 0.3458, 0.9588, 0.8812], ["Si", 0.3078, 0.6675, 0.7053], ["O", 0.6642, 0.8996, 0.7872], ["Si", 0.142, 0.6069, 0.5098], ["O", 0.0248, 0.3725, 0.872], ["O", 0.2754, 0.2789, 0.6172], ["O", 0.0904, 0.4326, 0.6135], ["Si", 0.1118, 0.2539, 0.7581], ["O", 0.475, 0.4931, 0.9252], ["O", 0.5471, 0.7047, 0.9568], ["O", 0.2494, 0.5198, 0.5282], ["O", 0.4633, 0.9249, 0.7421], ["O", 0.8667, 0.3841, 0.64], ["O", 0.6172, 0.6178, 0.8748], ["Si", 0.0691, 0.7173, 0.669], ["Si", 0.8277, 0.9267, 0.9036], ["O", 0.6969, 0.942, 0.5406], ["Si", 0.1922, 0.7873, 0.7887], ["O", 0.4408, 0.6494, 0.5567], ["O", 0.4412, 0.9235, 0.5686], ["Si", 0.9412, 0.3728, 0.826], ["O", 0.1851, 0.7781, 0.9276], ["O", 0.8967, 0.355, 0.4594], ["O", 0.2407, 0.7648, 0.838], ["Tm", 0.6748, 0.1249, 0.5491], ["O", 0.6108, 0.2875, 0.7701], ["Si", 0.1292, 0.2886, 0.609], ["O", 0.2856, 0.5208, 0.6939], ["O", 0.8455, 0.206, 0.5771], ["Si", 0.5522, 0.2221, 0.8134], ["O", 0.6454, 0.216, 0.8544], ["Si", 0.3657, 0.8286, 0.8611], ["O", 0.5841, 0.2642, 0.6296], ["O", 0.0497, 0.2696, 0.9526], ["Tm", 0.3076, 0.2517, 0.5414], ["Si", 0.9747, 0.7152, 0.5814], ["O", 0.4623, 0.5009, 0.4877], ["O", 0.0861, 0.6815, 0.5495], ["Si", 0.9503, 0.7898, 0.7561], ["O", 0.2171, 0.7282, 0.6696], ["Si", 0.3828, 0.4394, 0.8133], ["O", 0.006, 0.6596, 0.8986], ["Si", 0.2031, 0.0626, 0.7527], ["O", 0.508, 0.0045, 0.4881], ["Si", 0.9651, 0.4931, 0.6313], ["O", 0.9069, 0.5876, 0.5959], ["O", 0.5665, 0.785, 0.619], ["Si", 0.4354, 0.0129, 0.7018], ["Si", 0.5649, 0.6672, 0.5853], ["O", 0.3858, 0.8777, 0.9879], ["Si", 0.0008, 0.2508, 0.9027], ["O", 0.5733, 0.558, 0.621], ["O", 0.3029, 0.0716, 0.7136], ["O", 0.4955, 0.4954, 0.7832], ["O", 0.0253, 0.2074, 0.6349], ["O", 0.2581, 0.4797, 0.9524], ["Si", 0.3977, 0.5229, 0.5337], ["O", 0.4195, 0.9445, 0.6555], ["O", 0.2263, 0.0621, 0.965], ["Tm", 0.8061, 0.6067, 0.8821], ["O", 0.7865, 0.782, 0.4827], ["O", 0.2232, 0.1811, 0.7857], ["Si", 0.0378, 0.7831, 0.9272], ["O", 0.8205, 0.7137, 0.7587], ["O", 0.0725, 0.1389, 0.8822], ["O", 0.9555, 0.0241, 0.4912], ["O", 0.0288, 0.3511, 0.7833], ["O", 0.8624, 0.4937, 0.829], ["O", 0.2754, 0.4301, 0.7761], ["Tm", 0.2502, 0.1108, 0.9009], ["Si", 0.42, 0.0262, 0.5309], ["Tm", 0.9598, 0.202, 0.5172], ["O", 0.85, 0.2343, 0.9072], ["O", 0.259, 0.7007, 0.7537], ["O", 0.7829, 0.1603, 0.6588], ["O", 0.3681, 0.8573, 0.4505], ["Si", 0.7497, 0.8502, 0.7489], ["O", 0.7818, 0.7963, 0.8901], ["Si", 0.3768, 0.3878, 0.9361], ["O", 0.7511, 0.207, 0.4914], ["Tm", 0.4507, 0.3936, 0.6335], ["O", 0.1097, 0.2536, 0.5573], ["O", 0.1987, 0.7024, 0.4759], ["Tm", 0.2015, 0.6102, 0.8913], ["Si", 0.5555, 0.4087, 0.7453], ["O", 0.6164, 0.0303, 0.6178], ["O", 0.88, 0.3778, 0.9978], ["O", 0.6158, 0.1381, 0.9864], ["O", 0.2818, 0.062, 0.5227], ["Si", 0.518, 0.6305, 0.9105], ["O", 0.4594, 0.8406, 0.8209], ["O", 0.7663, 0.9757, 0.95], ["Si", 0.6342, 0.1442, 0.6534], ["O", 0.5091, 0.0817, 0.8039], ["O", 0.4294, 0.3198, 0.9794], ["O", 0.6242, 0.6291, 0.4504], ["Si", 0.2918, 0.4033, 0.7256], ["O", 0.8659, 0.2416, 0.8249], ["O", 0.7995, 0.0311, 0.8675], ["Si", 0.7557, 0.8112, 0.5332], ["O", 0.0263, 0.7809, 0.6245], ["O", 0.4326, 0.3544, 0.7145], ["O", 0.0246, 0.7869, 0.7113], ["O", 0.4342, 0.3035, 0.8265], ["O", 0.2933, 0.3046, 0.4768], ["O", 0.0679, 0.1186, 0.738], ["Si", 0.5094, 0.9226, 0.6148], ["O", 0.448, 0.694, 0.6995]]}, "structure_after_r2scan": {"lattice_angstrom": [[10.88, 0.0, 0.0], [0.0, 10.88, 0.0], [0.0, 0.0, 30.936]], "sites_fractional": [["Si", 0.0195, 0.0339, 0.4434], ["Si", 0.2333, 0.2381, 0.4381], ["Si", 0.9896, 0.474, 0.4402], ["Si", 0.2645, 0.7647, 0.4338], ["Si", 0.4714, 0.9674, 0.4387], ["Si", 0.7808, 0.2669, 0.4446], ["Si", 0.5223, 0.527, 0.4409], ["Si", 0.7293, 0.7325, 0.4358], ["Si", 0.1275, 0.3755, 0.3932], ["Si", 0.3723, 0.1206, 0.3969], ["Si", 0.119, 0.8824, 0.3978], ["Si", 0.3763, 0.6209, 0.3942], ["Si", 0.6281, 0.3728, 0.4016], ["Si", 0.8753, 0.1264, 0.396], ["Si", 0.6235, 0.8768, 0.3944], ["Si", 0.8772, 0.6196, 0.3976], ["Si", 0.999, 0.2501, 0.3511], ["Si", 0.2478, 0.9994, 0.3519], ["Si", 0.9993, 0.7502, 0.3535], ["Si", 0.2507, 0.5002, 0.3506], ["Si", 0.5016, 0.2489, 0.3547], ["Si", 0.7504, 0.0019, 0.352], ["Si", 0.4997, 0.7496, 0.3509], ["Si", 0.7493, 0.4965, 0.3533], ["Si", 0.125, 0.125, 0.3077], ["Si", 0.375, 0.375, 0.3077], ["Si", 0.125, 0.625, 0.3077], ["Si", 0.375, 0.875, 0.3077], ["Si", 0.625, 0.125, 0.3077], ["Si", 0.875, 0.375, 0.3077], ["Si", 0.625, 0.625, 0.3077], ["Si", 0.875, 0.875, 0.3077], ["Si", 0.0, 0.0, 0.2638], ["Si", 0.25, 0.25, 0.2638], ["Si", 0.0, 0.5, 0.2638], ["Si", 0.25, 0.75, 0.2638], ["Si", 0.5, 0.0, 0.2638], ["Si", 0.75, 0.25, 0.2638], ["Si", 0.5, 0.5, 0.2638], ["Si", 0.75, 0.75, 0.2638], ["Si", 0.125, 0.375, 0.2198], ["Si", 0.375, 0.125, 0.2198], ["Si", 0.125, 0.875, 0.2198], ["Si", 0.375, 0.625, 0.2198], ["Si", 0.625, 0.375, 0.2198], ["Si", 0.875, 0.125, 0.2198], ["Si", 0.625, 0.875, 0.2198], ["Si", 0.875, 0.625, 0.2198], ["Si", 0.0, 0.25, 0.1758], ["Si", 0.25, 0.0, 0.1758], ["Si", 0.0, 0.75, 0.1758], ["Si", 0.25, 0.5, 0.1758], ["Si", 0.5, 0.25, 0.1758], ["Si", 0.75, 0.0, 0.1758], ["Si", 0.5, 0.75, 0.1758], ["Si", 0.75, 0.5, 0.1758], ["Si", 0.125, 0.125, 0.1319], ["Si", 0.375, 0.375, 0.1319], ["Si", 0.125, 0.625, 0.1319], ["Si", 0.375, 0.875, 0.1319], ["Si", 0.625, 0.125, 0.1319], ["Si", 0.875, 0.375, 0.1319], ["Si", 0.625, 0.625, 0.1319], ["Si", 0.875, 0.875, 0.1319], ["Si", 0.999, 0.0003, 0.0857], ["Si", 0.2527, 0.2461, 0.0888], ["Si", 0.9989, 0.5005, 0.0879], ["Si", 0.2512, 0.7482, 0.0879], ["Si", 0.505, 0.994, 0.0895], ["Si", 0.7541, 0.2496, 0.0868], ["Si", 0.5003, 0.5007, 0.0867], ["Si", 0.7475, 0.7532, 0.0868], ["Si", 0.1271, 0.3697, 0.0461], ["Si", 0.3781, 0.1165, 0.0485], ["Si", 0.1271, 0.8729, 0.044], ["Si", 0.3748, 0.6248, 0.0421], ["Si", 0.6333, 0.3828, 0.0441], ["Si", 0.8739, 0.1232, 0.0392], ["Si", 0.6239, 0.8766, 0.041], ["Si", 0.8729, 0.6299, 0.0443], ["Si", 0.9831, 0.2779, 0.9998], ["Si", 0.2756, 0.9777, 0.0013], ["Si", 0.0157, 0.7337, 0.0002], ["Si", 0.22, 0.5186, 0.0029], ["Si", 0.515, 0.2359, 0.0084], ["Si", 0.715, 0.0303, 0.9955], ["Si", 0.4794, 0.7685, 0.9973], ["Si", 0.7758, 0.4902, 0.9952], ["O", 0.9024, 0.8011, 0.5493], ["O", 0.3087, 0.5112, 0.8498], ["O", 0.4862, 0.1562, 0.5489], ["Si", 0.8801, 0.2373, 0.6302], ["O", 0.1504, 0.3215, 0.7132], ["O", 0.0367, 0.7557, 0.7881], ["O", 0.5476, 0.1084, 0.6948], ["O", 0.6737, 0.8474, 0.6993], ["Si", 0.7686, 0.1739, 0.8635], ["O", 0.8719, 0.9288, 0.7529], ["O", 0.3874, 0.7119, 0.8916], ["O", 0.6857, 0.7033, 0.5505], ["Si", 0.5132, 0.9386, 0.7883], ["O", 0.9618, 0.9118, 0.9122], ["Tm", 0.6202, 0.6627, 0.6833], ["O", 0.1124, 0.1541, 0.4534], ["O", 0.993, 0.5869, 0.6701], ["O", 0.1091, 0.6138, 0.9949], ["O", 0.4351, 0.41, 0.5681], ["O", 0.758, 0.5373, 0.9477], ["O", 0.1993, 0.9298, 0.773], ["O", 0.3184, 0.2837, 0.9049], ["O", 0.0493, 0.5243, 0.4853], ["O", 0.5957, 0.4662, 0.7025], ["O", 0.3349, 0.9573, 0.8781], ["Si", 0.3009, 0.664, 0.7028], ["O", 0.6558, 0.9027, 0.7847], ["Si", 0.1542, 0.6049, 0.5099], ["O", 0.0046, 0.3685, 0.8707], ["O", 0.2771, 0.2828, 0.6191], ["O", 0.09, 0.4343, 0.6155], ["Si", 0.0936, 0.2479, 0.7556], ["O", 0.4634, 0.4925, 0.9236], ["O", 0.5366, 0.7042, 0.9549], ["O", 0.2645, 0.5176, 0.5257], ["O", 0.4537, 0.9232, 0.7406], ["O", 0.8636, 0.3858, 0.6394], ["O", 0.6057, 0.6129, 0.8729], ["Si", 0.0614, 0.7213, 0.6663], ["Si", 0.8127, 0.923, 0.9036], ["O", 0.7144, 0.9501, 0.5412], ["Si", 0.183, 0.7865, 0.7857], ["O", 0.4545, 0.6494, 0.5554], ["O", 0.4502, 0.9249, 0.5676], ["Si", 0.9221, 0.366, 0.8246], ["O", 0.1735, 0.7819, 0.9254], ["O", 0.9007, 0.3595, 0.4585], ["O", 0.2306, 0.7637, 0.835], ["Tm", 0.6775, 0.1312, 0.5519], ["O", 0.597, 0.2849, 0.7686], ["Si", 0.1309, 0.2904, 0.6118], ["O", 0.2825, 0.5162, 0.6929], ["O", 0.8506, 0.2052, 0.5788], ["Si", 0.5373, 0.221, 0.8124], ["O", 0.6276, 0.2157, 0.8542], ["Si", 0.3556, 0.8263, 0.8587], ["O", 0.5885, 0.2606, 0.6281], ["O", 0.0377, 0.2682, 0.9513], ["Tm", 0.3109, 0.2558, 0.5446], ["Si", 0.9814, 0.7109, 0.578], ["O", 0.4794, 0.4908, 0.4892], ["O", 0.1028, 0.6726, 0.5517], ["Si", 0.9407, 0.7956, 0.7511], ["O", 0.2093, 0.7223, 0.6668], ["Si", 0.3659, 0.4381, 0.811], ["O", 0.9945, 0.6587, 0.8983], ["Si", 0.1944, 0.061, 0.7494], ["O", 0.5119, 0.0049, 0.4875], ["Si", 0.9615, 0.4948, 0.6301], ["O", 0.9099, 0.5843, 0.5917], ["O", 0.5721, 0.7861, 0.6186], ["Si", 0.43, 0.0133, 0.7004], ["Si", 0.5778, 0.6704, 0.5842], ["O", 0.3802, 0.8771, 0.9863], ["Si", 0.985, 0.2475, 0.902], ["O", 0.591, 0.5618, 0.6198], ["O", 0.2956, 0.0708, 0.7106], ["O", 0.4769, 0.4918, 0.7788], ["O", 0.0261, 0.2092, 0.6374], ["O", 0.2501, 0.4763, 0.9523], ["Si", 0.4115, 0.5196, 0.5348], ["O", 0.4188, 0.9456, 0.6537], ["O", 0.2197, 0.0602, 0.9644], ["Tm", 0.7961, 0.6021, 0.8818], ["O", 0.7815, 0.7953, 0.4788], ["O", 0.2105, 0.1804, 0.782], ["Si", 0.026, 0.7838, 0.9263], ["O", 0.8093, 0.7192, 0.75], ["O", 0.0575, 0.1366, 0.8811], ["O", 0.9617, 0.0225, 0.491], ["O", 0.0081, 0.3403, 0.7818], ["O", 0.8455, 0.4887, 0.8261], ["O", 0.2555, 0.4286, 0.7749], ["Tm", 0.2379, 0.1091, 0.8994], ["Si", 0.4241, 0.0287, 0.5306], ["Tm", 0.9647, 0.1982, 0.5191], ["O", 0.8343, 0.2294, 0.9072], ["O", 0.2521, 0.7001, 0.7509], ["O", 0.7842, 0.161, 0.6607], ["O", 0.3717, 0.8592, 0.4485], ["Si", 0.7392, 0.8595, 0.745], ["O", 0.7659, 0.7922, 0.8908], ["Si", 0.3686, 0.3855, 0.9357], ["O", 0.7592, 0.2107, 0.4929], ["Tm", 0.4657, 0.4005, 0.6392], ["O", 0.1115, 0.2542, 0.5598], ["O", 0.2053, 0.7064, 0.4769], ["Tm", 0.1922, 0.61, 0.8912], ["Si", 0.5309, 0.3971, 0.7424], ["O", 0.6213, 0.0291, 0.6183], ["O", 0.8746, 0.3785, 0.9975], ["O", 0.6105, 0.1373, 0.9857], ["O", 0.2859, 0.0646, 0.5227], ["Si", 0.5072, 0.6293, 0.9089], ["O", 0.4526, 0.8374, 0.8193], ["O", 0.7574, 0.972, 0.9506], ["Si", 0.6358, 0.1427, 0.6542], ["O", 0.496, 0.0805, 0.8023], ["O", 0.4264, 0.318, 0.9782], ["O", 0.6252, 0.6327, 0.4494], ["Si", 0.272, 0.3983, 0.7246], ["O", 0.8465, 0.235, 0.8246], ["O", 0.7778, 0.0268, 0.8678], ["Si", 0.7658, 0.8181, 0.5305], ["O", 0.0195, 0.7832, 0.6214], ["O", 0.408, 0.3351, 0.7153], ["O", 0.0169, 0.7994, 0.7066], ["O", 0.4179, 0.3022, 0.8241], ["O", 0.2934, 0.3041, 0.4783], ["O", 0.0577, 0.1121, 0.7342], ["Si", 0.5135, 0.9232, 0.6147], ["O", 0.4405, 0.6922, 0.6941]]}, "definitions": "The barrier for holes is the channel's valence edge less the insulator's, and that for electrons is the insulator's conduction edge less the channel's. By our own rule, the glass's valence edge passes over one filled level for every 20 anions, which in oxides usually puts it 0.2 to 0.7 eV under the highest, and with nitrogen can put it further. Its conduction edge passes over up to as many empty levels that are spread over fewer than ten atoms.", "run_times": ["r²SCAN and HSE06 on the channel's crystal in our DFT code (8 atoms): 26 s on 16 vCPUs (Intel Xeon).", "melt, quench and vibrations of the glass with PET-MAD, 6 runs (116 atoms): 1,670 to 2,416 s each on 4 vCPUs (AMD EPYC, Intel Xeon).", "r²SCAN relaxation of the glass in our DFT code, 6 runs (116 atoms): 146 to 759 s each on 16 vCPUs (AMD EPYC, Intel Xeon).", "levels of the glass in our DFT code, once with HSE06 and twice with dielectric-dependent PBE0, 6 runs (116 atoms): 254 to 1,258 s each on 16 vCPUs (AMD EPYC, Intel Xeon).", "melt and quench of the insulator on the channel with PET-MAD, 10 runs (220 atoms): 534 to 1,383 s each on 16 vCPUs (AMD EPYC, Intel Xeon).", "r²SCAN relaxation of the stack in our DFT code, 10 runs (220 atoms): 83 to 177 s each on 16 vCPUs (AMD EPYC, Intel Xeon)."]}